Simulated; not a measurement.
{"formula": "V8Ga", "space_group": "Fmmm", "property": "relaxed structure and formation energy", "method": {"name": "r²SCAN", "program": "dft", "known_error": "On magnetic metals in our tests, it missed measured formation enthalpies by 0.08 eV per atom and volumes by 2% on average. Its competing phases and elements may have used any of our builds. Put on one zero, their energies agreed within 0.13 meV per atom in nine of ten, but about one magnetic run in fifty ended in another state."}, "notes": ["A learned potential took the relaxation's first steps, and DFT finished it. No distortion of lower symmetry was looked for, except any that an order of spins or orbitals brings, so the crystal may be unstable against one.", "The hull is built from a list of measured and predicted phases of these elements, in the same method. Most of those were relaxed by a learned potential and then loosely by DFT, which in a few left the potential's cell as it was.", "In our tests the cohesive energies of 22 transition metals missed by 0.4 eV per atom on average, and a compound carries its elements' errors in proportion.", "The states at the Fermi level are averaged over about 0.1 eV.", "A label such as V1 counts that element's sites, in the structure's order.", "The formation energy is relative to bcc V and α-Ga.", "r²SCAN can give a metal moments that are too large, or that the real one lacks, and can choose the wrong order."], "caution": "Some of these results are doubtful; see the notes after them.", "structure": {"cell": {"a": 4.229, "b": 9.031, "c": 12.838}, "sites": [["V", "8h", 0, 0.3241, 0], ["V", "8i", 0, 0, 0.3388], ["V", "16m", 0, 0.1636, 0.1713], ["Ga", "4a", 0, 0, 0]], "relaxed_in": "r²SCAN", "before_relaxation": {"source": "a calculated one from the Alexandria database", "space_group": "Fmmm", "cell": {"a": 4.272, "b": 8.955, "c": 12.769}, "sites": [["V", "8h", 0, 0.3227, 0], ["V", "8i", 0, 0, 0.3366], ["V", "16m", 0, 0.1673, 0.1701], ["Ga", "4a", 0, 0, 0]]}}, "values": {"formation_energy_eV_per_atom": -0.09, "energy_above_hull_meV_per_atom": 41, "cohesive_energy_eV_per_atom": 4.56, "band_gap_eV": 0.0, "states_at_fermi_level_per_eV_per_atom": 1.01, "unenhanced_sommerfeld_coefficient_mJ_per_K2_per_mol_of_atoms": 2.38, "density_g_per_cm3": 6.47, "volume_Å3_per_atom": 13.62, "magnetic_order": "ferrimagnetic", "kind_of_order_is_decided_in_this_method": false, "net_moment_μB_per_formula_unit": 1.51, "dimensions_of_bonding": 3, "is_polar": false, "nearest_neighbours_Å": {"V–V": 2.5, "V–Ga": 2.64}, "neighbours": {"V1": "11 V (6 at 2.50 to 2.63 and 5 at 3.05 to 3.18 Å) and 3 Ga (2 at 2.64 and 1 at 2.93 Å)", "V2": "12 V (8 at 2.58 to 2.61 and 4 at 3.04 to 3.11 Å) and 2 Ga at 2.96 Å", "V3": "13 V at 2.55 to 3.05 Å and 1 Ga at 2.65 Å", "Ga": "14 V at 2.64 to 2.96 Å"}, "lowest_mixture_of_other_formulas": [{"formula": "V7Ga", "space_group": "F4_132", "share_of_atoms": 0.889, "formation_energy_eV_per_atom": -0.147, "structure_is_from": "our own calculations"}, {"formula": "V", "share_of_atoms": 0.111}], "energy_above_that_mixture_meV_per_atom": 41}, "notes_on_the_results": {"notes": ["Another structure of this formula, one from Alexandria in space group I4/mmm, lies 7 meV per atom below the crystal. That structure has a formation energy of −0.096 eV per atom and 13.6 Å³ per atom, and is listed with 9 atoms in its primitive cell. On its own mesh of k-points, that structure's gap is zero in r²SCAN.", "The magnetic order is undecided, since the lowest states are too close to rank with confidence.", "In its magnetic order, a distortion strains the crystal by up to 0.9% and shifts atoms by up to 0.02 Å, which is averaged out in the structure that is given."]}, "run_times": {"relaxation_and_ground_state": ["The learned potential PET-OMat, first guess at the structure, which DFT may not use (9 atoms): 9 s on 4 vCPUs (AMD EPYC).", "r²SCAN single point, 18 runs (9 atoms): from 14 s (324 k-points, light settings) to 1.9 min (324 k-points, spin-polarised, light settings) on 4 vCPUs (Intel Xeon), summing to 16 min.", "r²SCAN single point, 41 runs (spin-polarised): from 12 s (9 atoms, 324 k-points, light settings) to 88 s (9 atoms, 768 k-points) on 16 vCPUs (Intel Xeon), summing to 18 min.", "r²SCAN relaxation, 5 runs (spin-polarised): from 22 s to 1.7 min (both of those: 9 atoms, 324 k-points, 7 steps) on 16 vCPUs (Intel Xeon), summing to 4.5 min.", "r²SCAN single point, 3 runs (9 atoms, 324 k-points, spin-polarised, light settings): 58 s to 4.0 min each on 16 vCPUs (Intel Xeon), summing to 8.7 min.", "r²SCAN single point (9 atoms, 324 k-points, spin-polarised, light settings): 8.6 min on 4 vCPUs (Intel Xeon).", "r²SCAN single point with band energies (9 atoms, 768 k-points, bands at 505 k-points, spin-polarised): 55 s on 16 vCPUs (Intel Xeon).", "Together these used 10 vCPU-hours."]}}